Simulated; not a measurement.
{"formula": "Na2ZrPoO6", "space_group": "R-3", "property": "spin–orbit splittings at the band edges", "method": {"name": "r²SCAN with spin–orbit coupling", "program": "dft", "known_error": "In our tests on 11 semiconductors with no atom heavier than tellurium, r²SCAN's split-off energies were typically 5% under the measured ones (in Carrier and Wei, arXiv:cond-mat/0403409), while its gaps are usually too narrow, and its spin splittings have had only one test against measurement (Sakano et al., arXiv:1205.3005)."}, "notes": ["The bands, and so the gap, were made self-consistent with spin–orbit coupling, with no atom moved.", "The crystal has an inversion, which with time reversal keeps every level twofold, so no band's spins are split.", "Coordinates of k are in the reciprocal axes of the conventional cell.", "The remaining notes are on the crystal's structure and ground state.", "Nearly all the compounds of Po from which the hull is built are copies of like elements' compounds, so a missing competing phase is likelier than usual."], "caution": "The crystal's structure or ground state is in some doubt; see the notes after the results.", "structure": {"cell": {"a": 5.64, "c": 13.966}, "sites": [["Na", "6c", 0, 0, 0.2539], ["Zr", "3a", 0, 0, 0], ["Po", "3b", 0, 0, 0.5], ["O", "18f", 0.0067, 0.4181, 0.25]], "relaxed_in": "r²SCAN", "starting_structure": "a guess, made by putting other elements into another crystal's structure, with its cell estimated from like compounds, by learned potentials and a fit to DFT's volumes"}, "values": {"r²SCAN_gap_without_the_coupling_eV": 1.65, "r²SCAN_gap_with_the_coupling_eV": 1.69, "valence_top_at": "Γ", "conduction_bottom_at": "zone-boundary point k = (0, 0.5, 1)", "valence_spin_splitting_meV": 0, "valence_spin_splitting_coefficient_α_eV_Å": 0, "conduction_spin_splitting_meV": 0, "conduction_spin_splitting_coefficient_α_eV_Å": 0}, "ground_state": {"method": "r²SCAN", "program": "dft", "energy_above_hull_meV_per_atom": 28, "magnetic_order": "none"}, "notes_on_the_results": {"notes": ["Without the coupling, neither edge is a threefold level that lies clear of the other bands, so no split-off energy is given.", "The remaining notes are on the crystal's structure and ground state.", "Spin–orbit coupling narrows the gap in r²SCAN little, if at all. In our tests on such compounds of Pb, Bi or Po, that gap was typically 20 to 30% narrower than HSE06's, which may itself be too wide."]}, "run_times": {"this_property": ["r²SCAN+SOC single point with band energies (10 atoms, 4×4×4 k-mesh, with a search for the band edges over many further k-points): 51 s on 16 vCPUs (Intel Xeon)."]}}